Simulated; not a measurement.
{"formula": "Ag5Cu3F12", "space_group": "P-62m", "property": "Bader charges", "method": {"name": "r²SCAN+U (U = 3 eV on Cu), with Bader's analysis of the density", "program": "our DFT code", "known_error": "In our tests on over 100 crystals, our DFT code's and VASP's mean charges of an element differed by 0.01 e in the median, and by about 0.3 e at most, in perchlorates, where our DFT code's match a calculation with all the electrons."}, "notes": ["Sites are numbered by element in the order of the structure's list, and are given only where an element's atoms differ by 0.05 e or more.", "A Bader charge is not an oxidation state: in a salt it's usually smaller, and in an alloy it also counts how the atoms share the space.", "Our own script averages the atoms' charges, and gives any maximum of the density on a bond between two like atoms of a non-metal or metalloid to those atoms.", "Electrons between the atoms, as in an electride, count as an atom's unless the density has a maximum there.", "The remaining notes are on the crystal's structure and ground state.", "r²SCAN+U can choose the wrong magnetic order, or give one to a crystal that really has none."], "caution": "The crystal's structure or ground state is in some doubt; see the notes after the results.", "structure": {"cell": {"a": 9.577, "c": 3.255}, "sites": [["Ag", "2c", "1/3", "2/3", 0], ["Ag", "3f", 0.2682, 0, 0], ["Cu", "3g", 0.655, 0, 0.5], ["F", "3f", 0.5223, 0, 0], ["F", "3f", 0.8076, 0, 0], ["F", "6k", 0.226, 0.782, 0.5]], "relaxed_in": "r²SCAN+U (U = 3 eV on Cu)", "starting_structure": "a calculated one from the Alexandria database"}, "values": {"mean_charges_e": {"Ag": 0.91, "Cu": 1.43, "F": -0.73}, "charges_of_unlike_sites_e": {"Ag1": 0.86, "Ag2": 0.93}, "mean_basin_volumes_Å3": {"Ag": 16.8, "Cu": 8.9, "F": 12.2}}, "ground_state": {"method": "r²SCAN+U", "program": "our DFT code", "energy_above_hull_meV_per_atom": 13, "magnetic_order": "ferromagnetic", "kind_of_order_is_decided_in_this_method": false}, "notes_on_the_results": {"notes": ["The remaining notes are on the crystal's structure and ground state.", "The magnetic order is undecided, since the lowest states are too close to rank with confidence.", "The crystal comes out as a metal with its U, which suits insulators: a U favours moments, and an order of charges or orbitals that would open a gap can be missed."]}, "run_times": {"this_property": ["Our DFT code, r²SCAN+U single point with Bader charges (20 atoms, 540 k-points, spin-polarised): 63 s on 16 vCPUs (AMD EPYC)."]}}